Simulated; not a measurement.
{"formula": "Na3AlF6", "space_group": "P2_1/c", "property": "relaxed structure and ground state", "method": {"name": "r²SCAN", "program": "ABINIT 10.8.3", "in_general": "The crystal is relaxed with density functional theory in ABINIT, a plane-wave PAW code, using r²SCAN, a meta-GGA functional, with spin. DFT starts from a learned potential's guess (PET-MAD or PET-OMat) where that lies near the starting structure, and from the starting structure too where the guess goes far. A few collinear magnetic orders are tried wherever a moment survives, and the relaxation keeps the starting symmetry unless such an order lowers it. All this is at 0 K, for perfectly ordered crystals, without zero-point energy, spin–orbit coupling, a Hubbard U or long-range dispersion forces. ABINIT's PAW files are the JTH set, which was made with PBE.", "caveats": ["With this program's PAW files, the formation energies of some oxides, nitrides and fluorides lay 0.04 to 0.07 eV per atom from another program's in tests."]}, "values": {"volume_Å3_per_atom": 11.63, "density_g_per_cm3": 3.0, "formation_energy_eV_per_atom": -3.389, "band_gap_eV": 7.9, "least_direct_gap_eV": 7.96, "magnetic_order": "none"}, "structure": {"cell": {"a": 5.371, "b": 5.604, "c": 9.383, "beta": 124.56}, "sites": [["Na", "2a", 0, 0, 0], ["Na", "4e", 0.2285, 0.0575, 0.746], ["Al", "2d", 0.5, 0, 0.5], ["F", "4e", 0.1781, 0.175, 0.4522], ["F", "4e", 0.2679, 0.7317, 0.4327], ["F", "4e", 0.3893, 0.0489, 0.2801]], "relaxed_in": "r²SCAN", "starting_structure": "a measured one from the Crystallography Open Database", "before_relaxation": {"space_group": "P2_1/c", "cell": {"a": 5.405, "b": 5.593, "c": 9.448, "beta": 124.71}, "sites": [["Na", "2a", 0, 0, 0], ["Na", "4e", 0.2344, 0.052, 0.7482], ["Al", "2d", 0.5, 0, 0.5], ["F", "4e", 0.1785, 0.1765, 0.453], ["F", "4e", 0.2715, 0.7285, 0.4362], ["F", "4e", 0.3848, 0.0436, 0.2818]]}}, "measured": ["Measured at an unlisted temperature: a = 5.405 Å, b = 5.593 Å, c = 9.448 Å and β = 124.71° (Ross et al., Journal of Solid State Chemistry, 2003; COD 9012281). The relaxed volume is 0.9% smaller. In the measured cell, the relaxed fractional coordinates put every atom within 0.05 Å of its measured place."], "notes_on_the_results": {"notes": ["Relaxed Na₃AlF₆: space group P2_1/c, 20 atoms in the primitive cell, 11.63 Å³ per atom, 3.00 g/cm³", "Neighbours: Na1 has 6 F (2 at 2.22, 2 at 2.26 and 2 at 2.28 Å) [NaF₆ octahedron, angles 85 to 95°]. Na2 has 8 F at 2.28 to 2.85 Å [1 more F at 3.24 Å]. Al has 6 F (2 at 1.81 and 4 at 1.82 Å) [AlF₆ octahedron]. F1 has 1 Al at 1.81 Å and 4 Na at 2.22 to 2.69 Å. F2 has 1 Al at 1.82 Å and 4 Na (3 at 2.28 to 2.50 and 1 at 2.85 Å). F3 has 1 Al at 1.82 Å and 3 Na (1 at 2.26, 1 at 2.28 and 1 at 2.32 Å). The shortest Na–Na distance is 3.13 Å and Na–Al 3.16 Å.", "Formation energy: −3.389 eV per atom, from bcc Na (space group Im-3m), fcc Al (space group Fm-3m) and F₂ molecules.", "Magnetism: no moments survive from a start with parallel spins.", "Band gap (r²SCAN): 7.90 eV, indirect, from the zone-boundary point k = (0.5, 0, 0) to Γ. The least direct gap is 7.96 eV, at Γ. Here k is in the reciprocal axes of the conventional cell."]}, "run_times": {"this_calculation": ["ABINIT, r²SCAN single point, 2 runs (20 atoms): 3.9 min (24 k-points, spin-polarised, light settings) and 5.7 min (96 k-points) on 16 vCPUs (Intel Xeon).", "The learned potential PET-OMat, finite-difference Hessian to precondition DFT's relaxation (20 atoms): 11 s on 4 vCPUs (AMD EPYC).", "ABINIT, r²SCAN relaxation (20 atoms, 24 k-points, 3 steps): 7.7 min on 16 vCPUs (Intel Xeon).", "ABINIT, r²SCAN single point with band energies (20 atoms, 36 k-points, bands at 117 k-points): 4.4 min on 16 vCPUs (AMD EPYC).", "Together these used 5.8 vCPU-hours."]}}